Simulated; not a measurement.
{"formula": "C15H14N3O2Pd", "space_group": "P-1", "property": "effective masses", "method": {"name": "r²SCAN+rVV10 without spin–orbit coupling or phonons, as the bare bands' conductivity masses, averaged over each edge's carriers at 300 K", "program": "The DFT code and BoltzTraP2 26.3.1"}, "notes": ["A carrier's mass is the harmonic mean over directions.", "The distance to the next band is the least at one k-point, among the states within 0.1 eV of the edge.", "A density-of-states mass gives the effective density of states at 300 K, and can lie under the conductivity mass where a band isn't parabolic.", "Values are capped at 50 mₑ. A heavier mass is only rough, and the interpolation's noise can make it far too light.", "Coordinates of k are in the reciprocal axes of the conventional cell."], "caution": "The crystal's structure or ground state is in some doubt; see the notes after the results.", "structure": {"cell": {"a": 6.218, "b": 10.137, "c": 11.028, "alpha": 86.79, "beta": 80.43, "gamma": 77.74}, "sites": [["N", "2i", -0.0047, 0.389, 0.2833], ["N", "2i", 0.15, 0.509, 0.6718], ["N", "2i", 0.1434, 0.3314, 0.353], ["H", "2i", 0.0418, 0.1065, 0.5338], ["H", "2i", 0.0142, 0.4443, 0.9055], ["H", "2i", 0.0277, 0.1891, 0.1917], ["H", "2i", 0.1404, 0.7316, 0.4486], ["H", "2i", 0.1201, 0.7626, 0.0179], ["H", "2i", 0.2208, 0.8746, 0.3655], ["H", "2i", 0.1679, 0.6608, 0.2168], ["H", "2i", 0.2513, 0.0257, 0.6863], ["H", "2i", 0.255, 0.3437, 0.058], ["H", "2i", 0.2432, 0.9816, 0.0931], ["H", "2i", 0.2995, 0.6593, 0.9034], ["H", "2i", 0.3514, 0.8182, 0.9296], ["H", "2i", 0.3895, 0.1286, 0.847], ["H", "2i", 0.409, 0.5565, 0.367], ["Pd", "2i", 0.1667, 0.4165, 0.5112], ["C", "2i", 0.1309, 0.8402, 0.4506], ["C", "2i", 0.1937, 0.4204, 0.8797], ["C", "2i", 0.1886, 0.1441, 0.2163], ["C", "2i", 0.2673, 0.2085, 0.3054], ["C", "2i", 0.2875, 0.4482, 0.7594], ["C", "2i", 0.2939, 0.7306, 0.9753], ["C", "2i", 0.3107, 0.0269, 0.1612], ["C", "2i", 0.33, 0.3641, 0.9646], ["C", "2i", 0.3476, 0.6384, 0.1886], ["C", "2i", 0.4074, 0.9775, 0.7153], ["C", "2i", 0.4343, 0.8116, 0.5577], ["C", "2i", 0.4381, 0.6675, 0.0681], ["C", "2i", 0.4725, 0.1424, 0.3426], ["C", "2i", 0.4836, 0.0351, 0.8057], ["C", "2i", 0.5177, 0.419, 0.7257], ["O", "2i", 0.2235, 0.8725, 0.5539], ["O", "2i", 0.4685, 0.2707, 0.5216]], "relaxed_in": "r²SCAN+rVV10", "starting_structure": "a measured one from the Crystallography Open Database"}, "values": {"electron_mass_mₑ": 10, "electron_masses_by_direction_mₑ": {"at 8° from [101]": 5.8, "at 21° from [1−10]": 9.5, "at 22° from [11−1]": "over 50"}, "electron_density_of_states_mass_mₑ": 7.7, "effective_density_of_conduction_states_at_300_K_per_cm3": 5.4e+20, "conduction_bottom_at": "zone-boundary point k = (0, 0.5, 0.5)", "distance_to_the_next_conduction_band_eV": 0.1, "hole_mass_mₑ": 11, "hole_masses_by_direction_mₑ": {"at 2° from [101]": 4.3, "at 31° from the normal to the bc plane": 28, "at 21° from [110]": "over 50"}, "hole_density_of_states_mass_mₑ": 7.9, "effective_density_of_valence_states_at_300_K_per_cm3": 5.6e+20, "valence_top_at": "Γ", "distance_to_the_next_valence_band_eV": 0.42}, "ground_state": {"method": "r²SCAN+rVV10", "program": "dft", "energy_above_hull_meV_per_atom": 258, "magnetic_order": "none"}, "notes_on_the_results": {"notes": ["Electrons, whose edge lies at the zone-boundary point k = (0, 0.5, 0.5): 5.82 mₑ at 8° from [101], 9.46 at 21° from [1−10] and 81 at 22° from [11−1], with a harmonic mean of 10.3. Their density-of-states mass, with all bands and valleys, is 7.70 mₑ. At the edge's own wavevector, the next band lies 0.30 eV higher. Among the states within 0.1 eV of the edge, that vertical distance falls to about 0.10 eV.", "Holes, whose edge lies at Γ: 4.31 mₑ at 2° from [101], 28.4 at 31° from the normal to the bc plane and 58 at 21° from [110], with a harmonic mean of 10.5. Their density-of-states mass, with all bands and valleys, is 7.93 mₑ. At the edge's own wavevector, the next band lies 0.57 eV lower. Among the states within 0.1 eV of the edge, that vertical distance falls to about 0.42 eV.", "The remaining notes are on the crystal's structure and ground state.", "Its volume ends 6% smaller and its cell's a ends 6% shorter than in the measured structure from which it began. The calculation leaves out thermal and zero-point expansion.", "In our tests on crystals of molecules, so narrow a gap in r²SCAN+rVV10 was typically 25 to 40% narrower than HSE06's."], "on_the_method": {"known_error": "We have no test on crystals of molecules or on bands as narrow as its electrons' and holes', whose masses depend strongly on the functional, and whose real carriers often hop as small polarons."}}, "run_times": {"this_property": ["r²SCAN+rVV10 single point with band energies, 4 runs (70 atoms, 16 k-points): from 13 s (bands at 43 k-points) to 2.1 min (bands at 320 k-points) on 16 vCPUs, summing to 4.5 min.", "BoltzTraP2, band interpolation and Boltzmann transport (70 atoms, 4 bands, 296 irreducible k-points): 3 s on 4 vCPUs (AMD EPYC).", "Together these used 73 vCPU-minutes."]}}